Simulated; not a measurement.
{"formula": "PdCuZn2", "space_group": "P4/mmm", "property": "optical response and colour of a metal", "method": {"name": "r²SCAN", "program": "dft", "known_error": "In our tests on 21 metals, its reflectance near 633 nm missed the measured one by 4 percentage points in the median, but by 19 to 28 in copper, TiN and AuAl₂, and in an earlier test by 38 in VN."}, "notes": ["The spectrum is that of independent particles, without local fields or spin–orbit coupling. The free electrons' damping isn't calculated, but taken as 0.1 eV. The transitions between bands are smeared by 0.1 eV, and their lifetimes, which would smooth peaks and dips, are left out.", "A reflectance is a flat surface's at normal incidence, and the colour is that of its mirror reflection in daylight. They and ε are means over polarisations. The film is free-standing and has that mean ε, and the sunlight is AM1.5G. The sphere is far smaller than the wavelength, and a value for a range is a mean over photon energy. The dip is the lowest clear local minimum from 390 to 750 nm, and its place is only rough.", "r²SCAN puts the filled d bands of Cu too high, so any transitions from them begin too low, in a true metal by some tenths of an eV.", "The lowest plasmon is taken as the first energy at which ε₁ rises through zero with an ε₂ under 2, or under 5 if that zero is sharp. The strongest peak of energy loss can lie far higher. Over 8 eV ε₁ often grazes zero, so the plasmon can be many eV wide, and another zero could have counted. Its energy hasn't been tested against measurement."], "caution": "The crystal's structure or ground state is in some doubt; see the notes after the results.", "values": {"unscreened_plasma_energy_of_free_electrons_eV": 8.19, "least_unscreened_plasma_energy_over_polarisations_eV": 7.86, "polarisation_of_plasmon_and_onset": "along c", "lowest_plasmon_eV": 10.48, "interband_onset_eV": null, "reflectance_percent": {"450 nm": 37, "550 nm": 67, "633 nm": 81, "650 nm": 83}, "permittivity_at_633_nm": {"ε1": -12, "ε2": 4.9}, "dip_in_reflectance": {"wavelength_nm": 440, "reflectance_percent": 37}, "interband_ε2": {"0.5 eV": 48, "0.75 eV": 22, "1 eV": 8.4, "1.25 eV": 5.0, "1.5 eV": 4.0, "2 eV": 4.0, "3 eV": 8.2, "5 eV": 6.3}, "plasmonic_quality_−ε1/ε2_at_633_nm": 2.4, "colour_CIELAB": {"L*": 85, "a*": 3, "b*": 28, "C*": 28}, "sunlight_absorbed_by_an_opaque_piece_percent": 22, "daylight_through_a_10_nm_film_percent": 54, "width_of_hyperbolic_range_eV": 0.0, "absorption_of_a_small_sphere_in_water_um2_per_um3": {"400 to 700 nm": 31, "700 to 1350 nm": 1.6}, "mean_interband_ε2_from_800_to_2500_nm": 15}, "structure": {"cell": {"a": 3.867, "c": 3.553}, "sites": [["Pd", "1a", 0, 0, 0], ["Cu", "1c", 0.5, 0.5, 0], ["Zn", "2e", 0, 0.5, 0.5]], "relaxed_in": "r²SCAN", "starting_structure": "a calculated one from the Alexandria database"}, "ground_state": {"method": "r²SCAN", "program": "dft", "energy_above_hull_meV_per_atom": 15, "magnetic_order": "none"}, "notes_on_the_results": {"notes": ["The free electrons' plasma energy is 8.19 eV (7.9 across c and 8.8 along c). The plasmon is given for light polarised along c, where the crystal conducts best. With the transitions between bands, the lowest plasmon lies at 10.48 eV, where that polarisation's ε₁ rises through zero and ε₂, with the free electrons' part, is 1.9.", "Up to 8 eV, the mean ε₂ of the transitions between bands has a local peak of 8.6 at 3.2 eV. For light polarised along c, the ε₂ of the transitions between bands is already over 1 at 0.3 eV, the lowest energy that is looked at, so no onset is given. A clear window, in which it stays under 1 just above the plasmon, is looked for only where the plasmon lies under 5 eV.", "At 633 nm, by axis, ε is −10 + 5.5i across c and −15 + 3.6i along c. Depending on the polarisation, it reflects 77% across c and 89% along c, a contrast of 12 points.", "Between 0.5 and 5 eV, a small sphere of it in water absorbs with its most prominent peak at 2.45 eV, where its cross-section for each volume is 52 μm² per μm³ and ε is −4.3 + 4.3i for the polarisation that absorbs most. By 5 eV that cross-section has risen further, to 76. The sphere's plasmon needs ε₁ near −3.5 and a small ε₂.", "From 2.81 eV to 3.74 eV, ε₁ is negative for one polarisation and positive for another. But to count as hyperbolic it has to be larger in size than ε₂ in both, and no such range is 0.05 eV wide. Within that stretch it comes nearest at 2.89 eV, where ε is 0.30 + 7.5i across c and −0.32 + 8.0i along c.", "The remaining notes are on the crystal's structure and ground state.", "Learned potentials relaxed some other structures of this formula and put them higher, and DFT didn't calculate them, so one may still be lower."]}, "run_times": {"this_property": ["r²SCAN single point with independent-particle optics (4 atoms, 1,024 k-points, 55 bands, k·p interpolation between the k-points): 37 s on 4 vCPUs (AMD EPYC)."]}}